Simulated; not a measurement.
{"formula": "SrIn2GeSi", "space_group": "P3m1", "property": "relaxed structure and formation energy", "method": {"name": "r²SCAN", "program": "dft", "known_error": "On alloys and other crystals with few anions or none in our tests, it missed measured formation enthalpies by 0.05 eV per atom and volumes by 1.5% on average. Its competing phases and elements may have used any of our builds. Put on one zero, their energies agreed within 0.13 meV per atom in nine of ten, but about one magnetic run in fifty ended in another state."}, "notes": ["A learned potential took the relaxation's first steps, and DFT finished it. No distortion of lower symmetry was looked for, except any that an order of spins or orbitals brings, so the crystal may be unstable against one.", "The hull is built from a list of measured and predicted phases of these elements, in the same method. Most of those were relaxed by a learned potential and then loosely by DFT, which in a few left the potential's cell as it was.", "The states at the Fermi level are averaged over about 0.1 eV.", "A label such as In1 counts that element's sites, in the structure's order.", "Our list of phases has no other structure of this formula, so none was compared."], "structure": {"cell": {"a": 4.473, "c": 7.616}, "sites": [["Sr", "1a", 0, 0, 0], ["In", "1b", "1/3", "2/3", 0.3595], ["In", "1c", "2/3", "1/3", 0.636], ["Ge", "1b", "1/3", "2/3", 0.7468], ["Si", "1c", "2/3", "1/3", 0.2606]], "relaxed_in": "r²SCAN", "before_relaxation": {"source": "a calculated one from the Open Quantum Materials Database", "space_group": "P3m1", "cell": {"a": 4.514, "c": 7.6}, "sites": [["Sr", "1a", 0, 0, 0], ["In", "1b", "1/3", "2/3", 0.357], ["In", "1c", "2/3", "1/3", 0.634], ["Ge", "1b", "1/3", "2/3", 0.7491], ["Si", "1c", "2/3", "1/3", 0.2541]]}}, "values": {"formation_energy_eV_per_atom": -0.331, "energy_above_hull_meV_per_atom": 62, "cohesive_energy_eV_per_atom": 3.36, "band_gap_eV": 0.0, "states_at_fermi_level_per_eV_per_atom": 0.08, "unenhanced_sommerfeld_coefficient_mJ_per_K2_per_mol_of_atoms": 0.19, "density_g_per_cm3": 5.26, "volume_Å3_per_atom": 26.39, "magnetic_order": "none", "dimensions_of_bonding": 3, "is_polar": true, "nearest_neighbours_Å": {"In–Si": 2.69, "In–Ge": 2.72, "Sr–Ge": 3.22}, "neighbours": {"Sr": "3 Ge at 3.22 Å, 3 Si at 3.26 Å and 6 In (3 at 3.76 and 3 at 3.79 Å)", "In1": "3 Si at 2.69 Å, 1 Ge at 2.95 Å, 3 In at 3.33 Å and 3 Sr at 3.76 Å", "In2": "3 Ge at 2.72 Å, 1 Si at 2.86 Å, 3 In at 3.33 Å and 3 Sr at 3.79 Å", "Ge": "4 In (3 at 2.72 and 1 at 2.95 Å) and 3 Sr at 3.22 Å", "Si": "4 In (3 at 2.69 and 1 at 2.86 Å) and 3 Sr at 3.26 Å"}, "lowest_mixture_of_other_formulas": [{"formula": "SrIn2Ge2", "space_group": "P-3m1", "share_of_atoms": 0.5, "formation_energy_eV_per_atom": -0.412, "structure_is_by_analogy": true}, {"formula": "SrIn2", "space_group": "P6_3/mmc", "share_of_atoms": 0.3, "formation_energy_eV_per_atom": -0.621, "structure_is_from": "the Materials Project"}, {"formula": "Si", "share_of_atoms": 0.2}], "energy_above_that_mixture_meV_per_atom": 62}, "notes_on_the_results": {"notes": ["The formation energy is relative to fcc Sr (ferromagnetic in r²SCAN, unlike the real metal; the moments lower that metal by about 8 meV per Sr atom), tetragonal In, diamond Ge and diamond Si.", "No moments survive from a start with parallel spins.", "Its electrons could fill whole bands, but these overlap the next by at least 0.73 eV."]}, "run_times": {"relaxation_and_ground_state": ["The learned potential PET-MAD, first guess at the structure, which DFT may not use (5 atoms): 12 s on 4 vCPUs (AMD EPYC).", "r²SCAN single point, 4 runs (5 atoms): from 7 s (75 k-points, spin-polarised) to 10 s (847 k-points) on 4 vCPUs (AMD EPYC), summing to 33 s.", "r²SCAN relaxation (5 atoms, 375 k-points, 5 steps): 16 s on 4 vCPUs (AMD EPYC).", "r²SCAN single point with band energies (5 atoms, 375 k-points, bands at 202 k-points): 20 s on 4 vCPUs (AMD EPYC).", "Together these used 5.4 vCPU-minutes."]}}